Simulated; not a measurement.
{"formula": "BaZnV2O7", "space_group": "P2_1/c", "property": "orbital make-up of the electronic states", "method": {"name": "r²SCAN, with Löwdin's projections of the states", "program": "our DFT code", "known_error": "In our tests on 61 crystals, our DFT code and VASP agreed within 0.05 eV on a centre and 1 point on a share nine times in ten, but another choice of orbitals often changes a share by 10 to 60% of itself, and typically moves a centre by 0.1 eV, or by 0.3 for an early metal's d and 0.7 for a metal's p."}, "notes": ["Our DFT code projects the states on free atoms' orbitals, made orthogonal by Löwdin's method, and our own script averages over energy, so counts and shares are approximate.", "A shell's centre is the mean energy of the middle 80% of its filled states, over all its element's atoms, and its marks are the means around their 10% and 90% points. Its count includes its share of the bonds, so a formally empty shell has one too.", "What a shell has below the lowest energy that is counted, as in the 2s bands of N, O and F, is left out, so its count can be short.", "In our tests against measurement (in arXiv:1505.05245 and arXiv:2007.11150), r²SCAN put the d states of Zn and Cd 1.6 to 3.2 eV too high.", "Energies are from the valence-band top, and states are counted down to −12 eV, or −17 for Ba 5p and Zn 3d. A shell may have gaps between its marks, so its centre is a mean and needn't be a level. Weight in a distant band can pull a mark far out, and the centre too.", "The shares of the highest filled and the lowest empty state are means over any states that are degenerate with them. Those within 0.3 eV can differ, since a flatter band nearby can outweigh that state.", "The rest of the states lies in shells that aren't named, such as most elements' outer s, or in no orbital, as between the atoms. Most metals' empty p shells aren't projected on, so their neighbours' counts and shares take in part of that weight.", "The empty d shell of Ba is projected on for the shares, and not for the counts.", "The d shell of Ba is wide enough to take in part of the neighbours' states, so its weight in the filled states can be too high.", "These states are calculated without spin–orbit coupling, which would split Ba 5p.", "The remaining notes are on the crystal's structure and ground state.", "In our tests on thirteen oxides of pentavalent V, the gap in r²SCAN was from 13% narrower than the measured one to 30% wider, and more often wider."], "caution": "The crystal's structure or ground state is in some doubt; see the notes after the results.", "values": {"filled_shells": {"Ba 5p": {"electrons_per_atom": 5.9, "centre_eV": -9.9, "lower_mark_eV": -10.0, "upper_mark_eV": -9.2}, "Zn 3d": {"electrons_per_atom": 9.9, "centre_eV": -4.09, "lower_mark_eV": -4.9, "upper_mark_eV": -1.7}, "V 3d": {"electrons_per_atom": 3.0, "centre_eV": -2.95, "lower_mark_eV": -4.3, "upper_mark_eV": -1.6}, "O 2p": {"electrons_per_atom": 4.9, "centre_eV": -2.0, "lower_mark_eV": -4.1, "upper_mark_eV": -0.4}}, "shares_within_0.3_eV_of_the_valence_band_top_percent": {"O 2p": 90, "Zn 3d": 7, "V 3d": 1, "Ba 5d": 1, "the rest": 2}, "shares_within_0.3_eV_of_the_conduction_band_bottom_percent": {"V 3d": 71, "O 2p": 21, "Ba 5d": 1, "the rest": 7}, "shares_of_the_highest_filled_state_percent": {"O 2p": 94, "Zn 3d": 3, "Ba 5d": 1, "the rest": 1}, "shares_of_the_lowest_empty_state_percent": {"V 3d": 70, "O 2p": 17, "Ba 5d": 1, "the rest": 11}}, "structure": {"cell": {"a": 5.561, "b": 15.182, "c": 8.762, "beta": 122.33}, "sites": [["Ba", "4e", 0.069, 0.2161, 0.353], ["Zn", "4e", 0.0728, 0.5494, 0.867], ["V", "4e", 0.4161, 0.0631, 0.2134], ["V", "4e", 0.4165, 0.6323, 0.6668], ["O", "4e", 0.2185, 0.1421, 0.7099], ["O", "4e", 0.2222, 0.5534, 0.1311], ["O", "4e", 0.2397, 0.053, 0.3216], ["O", "4e", 0.2694, 0.7156, 0.5234], ["O", "4e", 0.2976, 0.6369, 0.808], ["O", "4e", 0.312, 0.5268, 0.5581], ["O", "4e", 0.3495, 0.1616, 0.1201]], "relaxed_in": "r²SCAN", "starting_structure": "a calculated one from the Materials Project"}, "ground_state": {"method": "r²SCAN", "program": "our DFT code", "energy_above_hull_meV_per_atom": 0, "magnetic_order": "none"}, "notes_on_the_results": {"notes": ["The highest energy at which Ba 5p holds most of the states is −9.76 eV, and the next band begins 4.70 eV above that.", "The remaining notes are on the crystal's structure and ground state.", "Learned potentials relaxed some other structures of this formula and put them higher, and DFT didn't calculate them, so one may still be lower."]}, "run_times": {"this_property": ["Our DFT code, r²SCAN single point with density of states, 2 runs (44 atoms, 60 k-points, 320-point k-mesh for the density of states): 2.5 to 3.1 min each on 16 vCPUs (AMD EPYC).", "Of these, the runs added for the analysis of the shells (methods run: r²SCAN) used 40 vCPU-minutes.", "Of these, the runs added for the analysis of the band edges (methods run: r²SCAN) used 49 vCPU-minutes.", "A calculation may also rest on runs that weren't added for it."]}}